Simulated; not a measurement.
{"formula": "Nb2Ni4Zn3", "space_group": "P-3m1", "property": "Bader charges", "method": {"name": "r²SCAN, with Bader's analysis of the density", "program": "our DFT code", "known_error": "In our tests on over 100 crystals, our DFT code's and VASP's mean charges of an element differed by 0.01 e in the median, and by about 0.3 e at most, in perchlorates, where our DFT code's match a calculation with all the electrons."}, "notes": ["Sites are numbered by element in the order of the structure's list, and are given only where an element's atoms differ by 0.05 e or more.", "A Bader charge is not an oxidation state: in a salt it's usually smaller, and in an alloy it also counts how the atoms share the space.", "Our own script averages the atoms' charges, and gives any maximum of the density on a bond between two like atoms of a non-metal or metalloid to those atoms.", "Electrons between the atoms, as in an electride, count as an atom's unless the density has a maximum there."], "values": {"mean_charges_e": {"Nb": 1.15, "Ni": -0.57, "Zn": -0.01}, "charges_of_unlike_sites_e": {"Ni1": -0.53, "Ni2": -0.6, "Zn1": 0.05, "Zn2": -0.04}, "mean_basin_volumes_Å3": {"Nb": 13.6, "Ni": 13.1, "Zn": 12.5}}, "structure": {"cell": {"a": 4.165, "c": 7.801}, "sites": [["Nb", "2d", "1/3", "2/3", 0.2186], ["Ni", "2c", 0, 0, 0.3458], ["Ni", "2d", "1/3", "2/3", 0.8989], ["Zn", "1a", 0, 0, 0], ["Zn", "2d", "1/3", "2/3", 0.5732]], "relaxed_in": "r²SCAN", "starting_structure": "a calculated one from the Alexandria database"}, "ground_state": {"method": "r²SCAN", "program": "our DFT code", "energy_above_hull_meV_per_atom": 83, "magnetic_order": "none"}, "run_times": {"this_property": ["Our DFT code, r²SCAN single point with Bader charges (9 atoms, 972 k-points): 48 s on 4 vCPUs (Intel Xeon)."]}}